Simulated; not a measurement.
{"formula": "In2O3", "space_group": "Ia-3", "property": "point defect", "of": {"defect": "H on O's site"}, "method": {"name": "r²SCAN supercell at one k-point, searched from several starting structures in PBEsol, relaxed in VASP, given its energies by single points in our DFT code, corrected for its size, and set against HSE06's band edges, with VASP's changes of energy in a larger supercell of 160 atoms", "program": "VASP 6.6.1 for the supercells' structures, with our DFT code for their energies, our DFT code for the band edges and the permittivity, and pydefect 0.10.1 for the correction", "known_error": "This sort of defect wasn't checked systematically, but donors' levels deeper than 0.1 eV were 0.4 eV from measured ones on average, and anion vacancies' 0.6 eV; formation energies were 0.5 eV off for Schottky and Frenkel pairs, nearly all in halides, and a like calculation of neutral oxygen vacancies was 0.8 eV off; those tests had no larger supercell. All those tests but the oxygen vacancies' had VASP's energies for the supercells, and not our DFT code's. The cells weren't relaxed again in our DFT code, which would usually change the energies only slightly."}, "notes": ["Charges from +1 to −1 were calculated, in a supercell of 80 atoms whose images lie 10.2 Å apart. There, at one mean-value k-point, away from Γ, VASP relaxed twelve defect structures with PBEsol, and then, with r²SCAN, the best at each charge that the defect held. A relaxation stops, often at its first step in the second functional, once it is predicted to gain under 4 meV more in the first or 8 meV in the second, and that gain is counted. One that runs out of steps may have up to 50 meV left. The size correction (after Kumagai and Oba) uses a static permittivity of 10.5.", "The remaining notes are on the crystal's structure and ground state.", "The gap of an oxide of Zn, Cd, In or tetravalent Sn in r²SCAN is often half the real one."], "caution": "Some of these results are doubtful; see the notes after them.", "values": {"host_band_gap_eV": 2.6, "stable_charges": [1, 0], "further_charges_may_be_stable": true, "transition_levels": [{"charges": "+1/0", "above_valence_band_eV": 2.57, "below_conduction_band_eV": 0.03, "kind": "shallow donor"}], "formation_energy_with_fermi_level_at_valence_band_top_eV": {"+1": -1.42, "0": 1.15}, "formation_energy_with_fermi_level_in_mid_gap_eV": -0.13, "growth_for_these_energies": {"favours_the_defect": "most", "chemical_potentials_from_elements_at_0_K_eV": {"H": -0.71, "O": -3.07}, "in_equilibrium_with": ["H₂ gas at 1000 K and 1 bar", "solid InO from Alexandria"]}}, "structure": {"cell": {"a": 10.158}, "sites": [["In", "8a", 0, 0, 0], ["In", "24d", 0.2839, 0, 0.25], ["O", "48e", 0.0954, 0.1402, 0.6321]], "relaxed_in": "r²SCAN", "starting_structure": "a measured one from the Crystallography Open Database"}, "ground_state": {"method": "r²SCAN", "program": "our DFT code", "energy_above_hull_meV_per_atom": 0, "magnetic_order": "none"}, "notes_on_the_results": {"notes": ["Aligned by the mean electrostatic potential, HSE06's valence-band top lies 0.72 eV below r²SCAN's, and its conduction-band bottom 0.21 eV above r²SCAN's, whose gap is 1.66 eV with the supercell's settings. Unless it is said below, a deep level stays put while those edges move, so its depth changes by that edge's shift.", "The formation energies and levels are from single points in our DFT code with r²SCAN, at the same k-point, on the structures that VASP relaxed: the perfect cell's and the defect's at a charge of +1. The elements' energies are our DFT code's too, as the chemical potentials are. The structures, the spins, the orbitals that decide which states count, the band masses and the changes in the larger supercell are VASP's. So are r²SCAN's own gap and band edges above.", "With r²SCAN, VASP also relaxed the states that are stable or nearly so in a larger supercell, of 160 atoms whose images lie 14.4 Å apart, and corrected them likewise. That changed their energies by +0.01 eV at +1. The results include those changes, while the structures and any other state's energy are the first cell's. Counting from the valence-band top, the first cell alone gave (+1/0) shallow, about 0.026 eV from the conduction-band bottom by a hydrogen-like model.", "The level (+1/0) is shallow: no deeper state of its electron was found by a search that began in PBEsol, and a hydrogen-like model with a calculated band mass of 0.21 free-electron masses binds it by roughly 0.026 eV.", "At a charge of +1, it has 4 In at 2.07 to 2.47 Å, where O had 4 In at 2.14 to 2.23 Å.", "At a charge of −1 each of the search's usual starting structures that settled in PBEsol left the extra electrons in its conduction band, which lies too low, or just below it, in an orbital that reaches far from the defect. In the perfect supercell, the best of nine other k-points puts the lowest empty level 1.64 eV higher than the usual one does. So four distorted starting structures were relaxed again at that k-point, whose total energies can't be set against the usual one's. None gave a settled structure with those electrons localised below the usual k-point's conduction band. A DX centre isn't ruled out.", "H₂ and O₂ are taken as no richer than at 1000 K and 1 bar, and all else is at 0 K. Steam and hydrogen's other gaseous compounds are counted only as solids at 0 K, so in a crystal that hydrogen reduces easily the true formation energy is higher. With the Fermi level less than 1.42 eV above the valence-band top its energy is below zero, so it would form until it had pushed the Fermi level back.", "Only the nearest neighbours are listed, so longer bonds may be left out. HSE06 often makes so wide a gap too narrow, by a few tenths of an eV or, in the widest, by over 2 eV, so levels may lie further from one edge or both than is given, and one just inside the true gap may be missed. The edges' error also passes into the formation energies of charged states, and of those with a shallow or localised carrier."]}, "run_times": {"this_property": ["Our DFT code, r²SCAN single point, 3 runs: from 7 s (40 atoms, 3×3×3 k-mesh) to 26 s (80 atoms, 1 k-point, charged cell) on 4 vCPUs, summing to 47 s.", "Our DFT code, HSE06 single point with band energies (40 atoms, 3×3×3 k-mesh, bands at 4 k-points): 1.7 min on 32 vCPUs (AMD EPYC).", "Our DFT code, r²SCAN single point with band energies (40 atoms, 32 k-points, bands at 4 k-points): 18 s on 4 vCPUs (AMD EPYC).", "Our DFT code, r²SCAN DFPT Γ-point phonons, permittivity and Born charges with their ground state (40 atoms, 3×3×3 k-mesh, 3×3×3 k-mesh for the density and further k-points of its own for the field's response): 2.6 min on 16 vCPUs (AMD EPYC).", "pydefect, finite-size charge corrections, 12 runs: 2 to 3 s each on 4 vCPUs (Intel Xeon), summing to 25 s.", "Its runs, timed or not, include those on the perfect crystal, and any on an element, but not those behind its hull of competing phases."]}}